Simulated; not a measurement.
{"formula": "BaGe2As2", "space_group": "P4_2mc", "property": "point defect", "of": {"defect": "C on As's site"}, "method": {"name": "HSE06 supercell at one k-point, with the atoms held where r²SCAN+rVV10 left them after a search in PBEsol, and corrected for its size", "program": "VASP 6.6.1, with our DFT code for the band gap and the permittivities, and pydefect 0.10.1 for the correction", "known_error": "Only two deep acceptors' levels were checked, which were 0.06 and 0.13 eV deeper than measured."}, "notes": ["Charges from +1 to −3 were calculated, in a supercell of 60 atoms whose images lie 11.1 Å apart. There, at one mean-value k-point, away from Γ, VASP relaxed twelve defect structures with PBEsol, and then, with r²SCAN+rVV10, the best at each charge that the defect held. A relaxation stops, often at its first step in the second functional, once it is predicted to gain under 4 meV more in the first or 8 meV in the second, and that gain is counted. One that runs out of steps may have up to 50 meV left. The size correction (after Kumagai and Oba) uses a static permittivity of 17 to 21 by axis.", "Only the nearest neighbours are listed, so longer bonds may be left out.", "A shallow level's depth isn't the hybrid's own, since the model takes its mass and permittivity from the study in r²SCAN."], "caution": "The crystal's structure or ground state is in some doubt; see the notes after the results.", "structure": {"cell": {"a": 7.815, "c": 8.663}, "sites": [["Ba", "2a", 0, 0, 0], ["Ba", "2c", 0, 0.5, 0.023], ["Ge", "4e", 0.1633, 0.5, 0.6076], ["Ge", "4e", 0.3346, 0.5, 0.3673], ["As", "8f", 0.2307, 0.2457, 0.7555]], "relaxed_in": "r²SCAN+rVV10", "starting_structure": "a measured one from the Crystallography Open Database"}, "values": {"host_band_gap_eV": 0.7, "stable_charges": [0, -1], "transition_levels": [{"charges": "0/-1", "above_valence_band_eV": 0.0, "below_conduction_band_eV": 0.7, "kind": "shallow acceptor"}]}, "ground_state": {"method": "r²SCAN+rVV10", "program": "our DFT code", "energy_above_hull_meV_per_atom": 0, "magnetic_order": "none"}, "notes_on_the_results": {"notes": ["VASP then ran HSE06 on two of the defect's structures and on the perfect cell, with the atoms held. Those are the states that were stable in r²SCAN or might become so, and the hybrid hasn't tested any other charge. The valence-band top is the perfect cell's highest level, moved by r²SCAN's step from its k-point to the true top, and the gap of 0.7 eV is HSE06's by our DFT code.", "As the Fermi level rises through the gap, the defect's charge goes from 0 to −1. (0/−1) is shallow: no deeper state of its hole was found, and a hydrogen-like model with a calculated band mass of 0.27 free-electron masses binds it by under 0.01 eV. No positive state was found to be stable in the gap.", "Counting from the valence-band top, the study from r²SCAN+rVV10's energies, in the same gap, has (0/−1) shallow, under 0.01 eV from the valence-band top by a hydrogen-like model.", "At a charge of −1, it has 2 Ge at 1.95 Å, where As had 2 Ge at 2.42 Å.", "The remaining notes are on the crystal's structure and ground state.", "In r²SCAN+rVV10, a gap as narrow as this crystal's is often half the real one, or less."]}, "run_times": {"this_property": ["Our DFT code, r²SCAN single point, 2 runs (20 atoms): 18 s (3×3×3 k-mesh) and 43 s (5×5×5 k-mesh) on 4 vCPUs (AMD EPYC).", "Our DFT code, r²SCAN single point with band energies, 2 runs (20 atoms, 48 k-points): 18 s (bands at 16 k-points) and 30 s (bands at 46 k-points) on 16 vCPUs (AMD EPYC).", "Our DFT code, r²SCAN single point with band energies (20 atoms, 32 k-points, bands at 4 k-points): 26 s on 4 vCPUs (AMD EPYC).", "Our DFT code, HSE06 single point with band energies (20 atoms, 32 k-points, bands at 1 k-point): 2.2 min on 32 vCPUs (AMD EPYC).", "Our DFT code, r²SCAN DFPT Γ-point phonons, permittivity and Born charges with their ground state (20 atoms, 5×5×5 k-mesh, further k-points of its own for the field's response): 7.5 min on 16 vCPUs (AMD EPYC).", "pydefect, finite-size charge corrections, 12 runs: 2 s each on 4 vCPUs, summing to 24 s.", "Its runs, timed or not, include those on the perfect crystal, and the semilocal search for the defect's structures."]}}